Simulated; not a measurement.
{"formula": "TiMnSi4", "space_group": "P2", "property": "altermagnetism and spin splitting", "method": {"name": "r²SCAN", "program": "dft", "known_error": "Its classing of a given order agreed with a second analysis for all 137 antiferromagnets in our tests, so it is as sure as the calculated order and structure."}, "notes": ["The remaining notes are on the crystal's structure and ground state.", "r²SCAN can give a metal moments that are too large, or that the real one lacks, and can choose the wrong order."], "structure": {"cell": {"a": 4.547, "b": 12.843, "c": 4.574, "beta": 119.17}, "sites": [["Ti", "1a", 0, 0, 0], ["Ti", "1a", 0, 0.4959, 0], ["Ti", "1c", 0.5, 0.6644, 0], ["Mn", "1b", 0, 0.3305, 0.5], ["Mn", "1b", 0, 0.834, 0.5], ["Mn", "1c", 0.5, 0.1639, 0], ["Si", "2e", 0.1728, 0.167, 0.3426], ["Si", "2e", 0.1749, 0.6664, 0.341], ["Si", "2e", 0.3359, 0.496, 0.6567], ["Si", "2e", 0.3354, 0.8314, 0.1737], ["Si", "2e", 0.3369, 0.998, 0.6638], ["Si", "2e", 0.342, 0.3288, 0.1692]], "relaxed_in": "r²SCAN", "starting_structure": "a calculated one from the Alexandria database"}, "values": {"is_altermagnet": false, "largest_spin_moment_within_a_sphere_μB": 2.3}, "ground_state": {"method": "r²SCAN", "program": "dft", "energy_above_hull_meV_per_atom": 88, "magnetic_order": "antiferromagnetic"}, "notes_on_the_results": {"notes": ["In the calculated order, spins are parallel out to 3.15 Å, and opposed in all of the Mn1–Mn3 pairs at 4.48 Å and in all of the Mn1–Mn1 pairs at 4.55 Å. An element's sites are numbered as they come in the structure. The real crystal's pattern can be another.", "It isn't an altermagnet, since a translation takes one spin's atoms to the other's, which makes the two spins' bands the same at every k-point. None of the orders that were searched is one."]}}